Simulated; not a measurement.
{"formula": "Sc3Ag4Al2", "space_group": "C2/m", "property": "plasma frequency and Fermi velocity", "method": {"name": "r²SCAN", "program": "The DFT code and BoltzTraP2 26.3.1", "known_error": "In our tests on 28 metals, its plasma frequencies missed the measured ones by 13% in the median and were mostly too high, most of all in the magnets Fe and FeSn, at 1.7 and 2.6 times the measured."}, "notes": ["BoltzTraP2 interpolated the bands from 913 irreducible k-points. The sums over the Fermi surface are at 300 K, without spin–orbit coupling. The plasma frequency is Drude's, unscreened. All electrons are taken to have one mean free path λ, which isn't calculated. Correlations that make electrons heavier are left out."], "values": {"plasma_frequency_eV": 3.92, "rms_fermi_velocity_1e5_m_per_s": 4.47, "resistivity_times_mean_free_path_1e-16_ohm_m2": 15.3, "lowest_plasma_frequency_eV": 3.18, "highest_plasma_frequency_eV": 4.72, "resistivity_times_mean_free_path_along_best_axis_1e-16_ohm_m2": 11.1, "resistivity_times_mean_free_path_along_worst_axis_1e-16_ohm_m2": 21.6}, "structure": {"cell": {"a": 10.165, "b": 4.541, "c": 8.506, "beta": 120.2}, "sites": [["Sc", "2a", 0, 0, 0], ["Sc", "4i", 0.3386, 0, 0.3255], ["Ag", "4i", 0.0698, 0, 0.3966], ["Ag", "4i", 0.2863, 0, 0.9413], ["Al", "4i", 0.3787, 0, 0.7091]], "relaxed_in": "r²SCAN", "starting_structure": "a calculated one from the Alexandria database"}, "ground_state": {"method": "r²SCAN", "program": "dft", "energy_above_hull_meV_per_atom": 70, "magnetic_order": "none"}, "notes_on_the_results": {"notes": ["The plasma frequency is 4.72 eV at 17° from the normal to the bc plane, 3.72 along b and 3.18 at 17° from c, with a root mean square of 3.92. On their own k-mesh, these sums have 0.56 states per eV and atom at the Fermi level.", "The resistivity times λ is 11.1 × 10⁻¹⁶ Ω m² at 15° from the normal to the bc plane, 17.0 along b and 21.6 at 15° from c, with a harmonic mean of 15.3."]}, "run_times": {"this_property": ["r²SCAN single point with band energies, 5 runs (9 atoms, 288 k-points): from 11 s (bands at 134 k-points) to 22 s (bands at 913 k-points) on 16 vCPUs (AMD EPYC), summing to 78 s.", "BoltzTraP2, band interpolation and Boltzmann transport, 3 runs (9 atoms, 7 bands): from 5 s (134 irreducible k-points) to 9 s (913 irreducible k-points) on 4 vCPUs (AMD EPYC), summing to 21 s.", "Together these used 22 vCPU-minutes."]}}